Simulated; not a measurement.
{"formula": "CePu4Co3", "space_group": "P4/mbm", "property": "plasma frequency and Fermi velocity", "method": {"name": "r²SCAN", "program": "The DFT code and BoltzTraP2 26.3.1", "known_error": "In our tests on 28 metals, its plasma frequencies missed the measured ones by 13% in the median and were mostly too high, most of all in the magnets Fe and FeSn, at 1.7 and 2.6 times the measured."}, "notes": ["BoltzTraP2 interpolated the bands from 588 irreducible k-points. The sums over the Fermi surface are at 300 K, without spin–orbit coupling. The plasma frequency is Drude's, unscreened. All electrons are taken to have one mean free path λ, which isn't calculated. Correlations that make electrons heavier are left out.", "In reality an actinide's 5f bands are much changed by spin–orbit coupling and by correlation, which are left out, so these figures are only a rough guide wherever those bands reach the Fermi level.", "These are the figures of the magnetic order that is given, and can change much with that order.", "Where Ce's 4f states lie at the Fermi level, their correlation can make the real velocity and plasma frequency far lower.", "The remaining notes are on the crystal's structure and ground state.", "r²SCAN leaves the 4f electron of trivalent Ce at the Fermi level, which can make an insulator a metal. A partly filled 4f shell has several states in r²SCAN, and a calculation can end in one that is up to 0.1 eV per atom above the lowest. r²SCAN puts the magnetic metals Cr, Fe and Co too low in energy beside many of their compounds, so one that has been made can seem unstable, most of all where that element is among its competing phases.", "A partly filled 5f shell has several states in r²SCAN, and a calculation can end in one that is up to 0.1 eV per atom above the lowest, with another gap and another ranking of the magnetic orders. In our tests, r²SCAN's volumes for metals with moments on plutonium ran from 6% too small to 10% too large. An order of the 5f electrons can distort a crystal far more here than it really does: in our tests it strained a cubic one by 3.5%.", "The ground state's moments on plutonium are the spins alone, without the orbital moments that spin–orbit coupling brings. The real moments on plutonium, and their order, may be quite different, and in many such metals they vanish.", "DFT can miss strong correlation in the 5f bands of plutonium, so the real states at the Fermi level may be quite different.", "r²SCAN can give a metal moments that are too large, or that the real one lacks, and can choose the wrong order."], "caution": "The crystal's structure or ground state is in some doubt; see the notes after the results.", "values": {"plasma_frequency_eV": 1.47, "rms_fermi_velocity_1e5_m_per_s": 1.23, "resistivity_times_mean_free_path_1e-16_ohm_m2": 31.7, "lowest_plasma_frequency_eV": 1.42, "highest_plasma_frequency_eV": 1.55, "resistivity_times_mean_free_path_along_best_axis_1e-16_ohm_m2": 31.4, "resistivity_times_mean_free_path_along_worst_axis_1e-16_ohm_m2": 32.3, "spin_polarisation_of_current_percent": 10}, "structure": {"cell": {"a": 10.481, "c": 5.897}, "sites": [["Ce", "4f", 0, 0.5, 0.2461], ["Pu", "8i", 0.0666, 0.2212, 0], ["Pu", "8j", 0.1058, 0.7992, 0.5], ["Co", "4e", 0, 0, 0.2559], ["Co", "4g", 0.178, 0.678, 0], ["Co", "4h", 0.3706, 0.8706, 0.5]], "relaxed_in": "r²SCAN", "starting_structure": "a measured one from the Crystallography Open Database"}, "ground_state": {"method": "r²SCAN", "program": "dft", "energy_above_hull_meV_per_atom": 92, "magnetic_order": "ferrimagnetic", "kind_of_order_is_decided_in_this_method": false}, "notes_on_the_results": {"notes": ["The plasma frequency is 1.42 eV in the ab plane and 1.55 along c, with a root mean square of 1.47.", "The resistivity times λ is 31.4 × 10⁻¹⁶ Ω m² in the ab plane and 32.3 along c, with a harmonic mean of 31.7.", "The mean plasma frequency is 1.09 eV for the majority spin and 0.98 eV for the minority spin, which add in squares. In these sums the two spins have 0.38 and 0.73 states per eV and atom, with root-mean-square velocities of 1.56 and 1.01 × 10⁵ m/s. With one relaxation time, the current's spin polarisation is 10%, in favour of the majority spin.", "The remaining notes are on the crystal's structure and ground state.", "The crystal's relaxation began in space group I4/mcm with 16 atoms in the primitive cell, and didn't keep that symmetry.", "The magnetic order is undecided, since the lowest states are too close to rank with confidence.", "Against the structure on which the magnetic orders were first compared, the lowest one's relaxation strains the crystal by up to 2.0% and shifts atoms by up to 0.40 Å."]}, "run_times": {"this_property": ["r²SCAN single point with band energies, 21 runs (32 atoms, 128 k-points, spin-polarised): from 8.8 min (bands at 48 k-points) to 25 min (bands at 108 k-points) on 16 vCPUs, summing to 5.8 h.", "BoltzTraP2, band interpolation and Boltzmann transport, 5 runs (32 atoms): from 7 s (66 bands, 48 irreducible k-points) to 23 s (69 bands, 588 irreducible k-points) on 4 vCPUs (AMD EPYC), summing to 57 s.", "Together these used 93 vCPU-hours."]}}